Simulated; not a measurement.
{"step": "cyclo[C(CH2CH3)(SiH2)CHCHCHCH]* → cyclo[C(CH2CH3)(SiH)CHCHCHCH]* + H*", "face": "NiSi(111)", "about": "Part of a network of reactions for the thermal atomic layer deposition of NiSi on itself. The slab was cut from the crystal at rev-vdW-DF2's lattice (a = 5.156, b = 3.364, c = 5.600 Å), and is 8.2 Å thick, with its lowest 57% of atoms held and Ni and Si outermost. In rev-vdW-DF2 it had the lowest surface energy, by only 1 to 3%, of 39 endings of 9 low-index faces that aren't polar, each in its smallest cell, at chemical potentials midway between those of the film's equilibria with its two neighbouring solids. In rev-vdW-DF2's tests of this slab with Cl, CO and an adatom, a finer k-mesh than the energies' moved an energy of adsorption by up to 0.01 eV (0.8%), a wider cell (where the site was the same) by 0.009 eV (0.7%), and more held layers by 0.03 eV (2.3%), where the percentages are of those energies' mean size.", "method": "Plane-wave PAW DFT in our DFT code. rev-vdW-DF2 made the structures and vibrations, from starts that learned potentials proposed, and r²SCAN+rVV10, optB88-vdW and RPBE are single points on those structures. optB88-vdW is close kin to rev-vdW-DF2, so their agreement shows little, and RPBE has no dispersion, so it binds large fragments too weakly. A star marks what is adsorbed. Each fragment is alone in its cell on a clean face, where a film that grows is crowded and rough. Energies are electronic, with no zero-point energy unless they say so. The slab is Ni42Si48, with its lowest 51 atoms held, in a cell of 1.16 nm² by 27.5 Å, with a dipole correction. Its k-mesh is 2×2 shifted for structures and 3×3 shifted for energies, which are extrapolated from a Gaussian smearing of 0.2 eV. Each energy had a search for lower electronic states. rev-vdW-DF2's also tested for a magnet, and the other methods have spin only where it found one. Wavenumbers are with the slab held still, so by the reduced mass the stretch of a bond to one of its atoms is too low, by up to about half where that atom is much the lighter. Reactants and products are each at their lowest found, and apart, from runs that aren't among those timed here. Atoms count as bonded within 1.22 times the sum of their covalent radii plus 0.1 Å, and hollows of different stacking aren't told apart.", "search": "The learned potential PET-MAD began 18 scans and 40 guesses with the bonds half made, and refined the lowest, which it also tried at 24 other places. Another learned potential climbed from 32 copies of the lowest tops. DFT tried 3 of the lowest paths, and a lower one may exist. Moves between sites and conformers are taken to be faster than the step. One calculator jumped between all these structures, which is the likely cause of any warning on its trajectory's energy.", "known_errors": ["Against 15 barriers of small molecules on Ru, Rh, Ir and NiAl, derived from measurements (three are those of functionals that match molecular beams, one of them RPBE), the mean absolute error was 0.41 eV (46% of the mean size) in rev-vdW-DF2, 0.50 (55%) in r²SCAN+rVV10, 0.35 (39%) in optB88-vdW and 0.16 (18%) in RPBE. On average rev-vdW-DF2 put the 7 from the gas 0.56 eV (77%) too low, the 5 splittings on the surface 0.29 eV (31%) too low and the 3 recombinations 0.28 eV (22%) too high. In rev-vdW-DF2, 29 differences between them of over 0.2 eV (0.87 on average) were 58% off, and 86% had the right sign. So rev-vdW-DF2 missed our pass mark (0.2 eV and 25%, with differences under 50% off and 85% right in sign). RPBE met it. Trends between faces are barely tested. No measured case had a halogen, a precursor or a large ligand, or was on Mo or a silicide.", "A random 162 steps were searched again on PET-MAD alone, about three times as hard and from another seed. In rev-vdW-DF2 its top was over 0.1 eV lower (about 14% of a typical barrier) in 24, and that much higher in 11. Only 10 of the lower ones were converged saddles that lead to the products, and those were at most 0.5 eV lower.", "As a test of the program alone, VASP made r²SCAN+rVV10 single points on the same structures for 1099 steps of smaller fragments without spin. Its barriers differed from our DFT code's by a mean 0.004 eV (0.6% of their mean size), and by at most 0.03."], "outcome": "The top is a saddle that was converged on DFT's forces, with a negative curvature along its mode. DFT relaxations from its two sides gave the structures before and after it. Those could stop at 0.05 eV/Å, so either may be a shelf and no true minimum.", "top_above_the_reactants_eV": {"rev-vdW-DF2": 0.25, "r²SCAN+rVV10": 0.05, "optB88-vdW": 0.39, "RPBE": 0.33, "range": "0.34 eV, 133% of their mean size (0.34 eV without RPBE)"}, "reaction_energy_eV": {"rev-vdW-DF2": -0.65, "r²SCAN+rVV10": -0.8, "optB88-vdW": -0.71, "RPBE": -0.93, "range": "0.28 eV, 36% of their mean size (0.15 eV without RPBE)", "signs": "agree"}, "rates": {"about": "By transition-state theory, at kT/h over the highest in free energy of the top and the two sides, with no tunnelling, diffusion or count of equivalent paths. Where two fragments meet, a constant is per site, and is to be multiplied by both coverages. The adsorbate's atoms vibrate harmonically on a rigid slab, with imaginary modes and those under 50 cm⁻¹ raised to that, which understates the entropy of what is loosely bound.", "°C": [200, 300, 400], "forward": {"rev-vdW-DF2_zero_point_change_to_the_top_eV": -0.08, "rev-vdW-DF2_prefactor_over_the_top_at_300_°C_per_s": "4.6e+12", "log10_rate_constant_per_s": {"rev-vdW-DF2": [10.7, 11.1, 11.4], "r²SCAN+rVV10": [12.9, 12.9, 12.9], "optB88-vdW": [9.3, 10.0, 10.4], "RPBE": [9.9, 10.5, 10.8], "range": [3.6, 2.9, 2.5], "range_without_RPBE": [3.6, 2.9, 2.5]}}, "backward": {"rev-vdW-DF2_zero_point_change_to_the_top_eV": -0.08, "rev-vdW-DF2_prefactor_over_the_top_at_300_°C_per_s": "1.3e+12", "log10_rate_constant_per_s": {"rev-vdW-DF2": [3.3, 4.8, 5.9], "r²SCAN+rVV10": [3.9, 5.3, 6.4], "optB88-vdW": [1.2, 3.1, 4.5], "RPBE": [-0.5, 1.7, 3.3], "range": [4.4, 3.6, 3.1], "range_without_RPBE": [2.7, 2.2, 1.9]}}}, "in_rev-vdW-DF2": {"apart": {"cyclo[C(CH2CH3)(SiH2)CHCHCHCH]*": "Si to 1 Ni; C to 1 Ni; C to 1 Si (×3)", "cyclo[C(CH2CH3)(SiH)CHCHCHCH]*": "Si to 1 Ni and 2 Si; C to 1 Si (×2)", "H*": "H to 1 Si"}, "along_the_path": {"before": {"eV_against_the_top_on_the_structures_mesh": -0.15, "parting_Si9–H11_Å": 1.65, "bonded": "Si to 1 Ni and 1 Si; H to 1 Ni; C to 1 Si (×3); C to 1 Ni"}, "top": {"eV_against_the_top_on_the_structures_mesh": 0.0, "parting_Si9–H11_Å": 2.06, "bonded": "Si to 1 Ni and 1 Si; H to 1 Ni; C to 1 Si (×3); C to 1 Ni"}, "after": {"eV_against_the_top_on_the_structures_mesh": -0.04, "parting_Si9–H11_Å": 2.69, "bonded": "Si to 1 Ni and 2 Si; H to 2 Ni; C to 1 Si (×3); C to 1 Ni"}}, "at_the_top": {"bonds_to_the_slab_Å": {"Si9–Ni(s)": [2.26], "Si9–Si(s)": [2.35], "H11–Ni(s)": [1.56], "C12–Si(s)": [1.97], "C14–Si(s)": [1.9], "C16–Ni(s)": [2.14], "C18–Si(s)": [1.91]}, "own_bonds_Å": {"C1–C5": 1.53, "C5–C8": 1.55, "C8–Si9": 1.93, "Si9–H10": 1.5, "C8–C12": 1.55, "C12–C14": 1.55, "C14–C16": 1.54, "C8–C18": 1.53, "C16–C18": 1.52}, "bader_charge_e": -1.8, "bader_charges_e": {"C1": 0.02, "C5": 0.05, "C8": -0.59, "Si9": 1.52, "C12": -0.57, "C14": -0.62, "C16": -0.19, "C18": -0.61}, "work_function_eV": {"clean": 4.92, "with_it": 4.2}, "d_band_centre_of_the_bonded_atoms_when_clean_eV": -1.96, "largest_move_of_a_slab_atom_Å": 0.82, "wavenumbers_cm-1": "505i 89 102 145 169 203 227 254 271 315 330 396 415 464 486 544 555 630 652 702 731 741 784 807 851 869 896 927 953 977 997 1006 1039 1047 1094 1107 1149 1173 1197 1234 1263 1301 1364 1428 1448 1452 1557 2098 2904 2936 2944 2949 2956 2966 3001 3005 3011", "structure_Å": "C1 0.00 0.00 4.34; H2 -0.87 -0.58 3.98; H3 -0.10 0.11 5.43; H4 0.90 -0.60 4.16; C5 0.09 1.37 3.66; H6 -0.77 2.00 3.98; H7 1.00 1.89 4.02; C8 0.13 1.34 2.12; Si9 -1.53 0.67 1.40; H10 -2.49 0.35 2.50; H11 -2.14 2.56 0.85; C12 0.57 2.73 1.57; H13 0.12 3.55 2.15; C14 2.12 2.72 1.67; H15 2.51 3.27 2.54; C16 2.54 1.25 1.61; H17 3.31 0.93 2.32; C18 1.24 0.46 1.56; H19 1.31 -0.56 1.99; Si(s) -1.50 -0.98 -0.28; Ni(s) -2.37 1.71 -0.43; Si(s) 0.00 3.03 -0.28; Si(s) 2.92 3.18 0.01; Ni(s) 3.58 0.91 -0.23; Si(s) 1.43 0.20 -0.32"}}, "doubts": ["Some of these results are doubtful; see the notes after them."], "notes_on_the_results": {"doubts": ["cyclo[C(CH2CH3)(SiH)CHCHCHCH]* moves an atom of the slab by 1.12 Å, so it doesn't simply lie on the face as that was cut.", "The top moves an atom of the slab by 0.82 Å, so it doesn't simply lie on the face as that was cut."]}, "run_times": ["a search for a fragment's poses with the learned potential PET-MAD (109 atoms): 1,151 s on 16 vCPUs (AMD EPYC).", "a search for a step's saddles with the learned potential PET-MAD (109 atoms): 1,268 s on 16 vCPUs (AMD EPYC).", "rev-vdW-DF2 search for a saddle and its ends in our DFT code, with the learned potential PET-MAD choosing the steps, 2 runs (109 atoms): 577 to 1,454 s each on 16 vCPUs (AMD EPYC).", "rev-vdW-DF2 relaxation of a slab in our DFT code (90 atoms): 40 s on 16 vCPUs (AMD EPYC).", "rev-vdW-DF2 single point on a slab in our DFT code, with a search for lower electronic states, 3 runs (90 to 109 atoms): 25 to 413 s each on 16 vCPUs (AMD EPYC).", "r²SCAN+rVV10 single point on a slab in our DFT code, with a search for lower electronic states, 2 runs (90 to 109 atoms): 171 to 228 s each on 16 vCPUs (AMD EPYC, Intel Xeon).", "optB88-vdW single point on a slab in our DFT code, with a search for lower electronic states, 2 runs (90 to 109 atoms): 38 to 98 s each on 16 vCPUs (AMD EPYC).", "RPBE single point on a slab in our DFT code, with a search for lower electronic states, 2 runs (90 to 109 atoms): 40 to 90 s each on 16 vCPUs (AMD EPYC).", "searches for saddles and their ends with a learned potential, and not DFT (109 atoms): 25 s on one shared H100.", "rev-vdW-DF2 force constants of an adsorbate by finite differences in our DFT code, 4 runs (109 atoms): 559 to 952 s each on 16 vCPUs (AMD EPYC)."]}